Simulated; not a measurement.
{"formula": "Y4RhSeS2", "space_group": "P2/m", "property": "electric field gradients and quadrupole couplings", "method": {"name": "r²SCAN", "program": "dft", "known_error": "In our tests on 74 crystals, 83 quadrupole couplings of various elements lay typically 10% from the measured ones, and within 25% four times in five, though small ones can be far off."}, "notes": ["The gradients are for atoms at rest. Vzz is the tensor's principal value of largest size. A coupling is the size of eQVzz/h, for the isotope's tabulated quadrupole moment Q (Stone, IAEA, INDC(NDS)-0833, 2021). A site's number counts its element's sites in the structure's order."], "caution": "Some of these results are doubtful; see the notes after them.", "values": {"sites": {"Y1": {"Vzz_1e21_V_per_m2": -2.48, "asymmetry": 0.35}, "Y2": {"Vzz_1e21_V_per_m2": 1.8, "asymmetry": 0.65}, "Rh": {"Vzz_1e21_V_per_m2": -5.35, "asymmetry": 0.41}, "Se": {"Vzz_1e21_V_per_m2": 2.92, "asymmetry": 0.48}, "S1": {"Vzz_1e21_V_per_m2": -1.5, "asymmetry": 0.71, "Vzz_axis": "at 68° to its shortest bond (to Y)", "isotope": "33S", "quadrupole_coupling_size_MHz": 2.52, "highest_NQR_line_MHz": 1.36}, "S2": {"Vzz_1e21_V_per_m2": 1.1, "asymmetry": 0.32, "Vzz_axis": "at 17° to its shortest bond (to Y)", "isotope": "33S", "quadrupole_coupling_size_MHz": 1.85, "highest_NQR_line_MHz": 0.939}}}, "structure": {"cell": {"a": 6.983, "b": 3.939, "c": 6.99, "beta": 109.1}, "sites": [["Y", "2m", 0.2554, 0, 0.7643], ["Y", "2n", 0.2419, 0.5, 0.2333], ["Rh", "1a", 0, 0, 0], ["Se", "1f", 0, 0.5, 0.5], ["S", "1e", 0.5, 0.5, 0], ["S", "1g", 0.5, 0, 0.5]], "relaxed_in": "r²SCAN", "starting_structure": "a calculated one from the Alexandria database"}, "ground_state": {"method": "r²SCAN", "program": "dft", "energy_above_hull_meV_per_atom": 52, "magnetic_order": "none"}, "notes_on_the_results": {"notes": ["By Löwdin's projections, S1's p orbital along the axis of Vzz holds 1.58 electrons, and the two across it 1.58 each on average; S2's p orbital along the axis of Vzz holds 1.59 electrons, and the two across it 1.61 each on average. These counts move charge from anions to cations, so they compare only between sites with like neighbours, and to about 0.03 electron. In our tests an imbalance of under 0.2 electron followed the gradient poorly.", "At Y1, Y2, Rh and Se, a coarser mesh of k-points may change the gradient by up to a quarter, or by 0.04 × 10²¹ V/m² where it is small."]}, "run_times": {"this_property": ["r²SCAN single point with electric field gradients, 2 runs (8 atoms): 19 s (1,008 k-points) and 25 s (2,200 k-points) on 16 vCPUs (AMD EPYC).", "r²SCAN single point (8 atoms, 480 k-points): 13 s on 16 vCPUs (AMD EPYC).", "Together these used 15 vCPU-minutes."]}}